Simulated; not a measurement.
{"formula": "Nb6PtAl", "space_group": "Pm-3", "property": "optical response and colour of a metal", "method": {"name": "r²SCAN", "program": "dft", "known_error": "In our tests on 21 metals, its reflectance near 633 nm missed the measured one by 4 percentage points in the median, but by 19 to 28 in copper, TiN and AuAl₂, and in an earlier test by 38 in VN."}, "notes": ["The spectrum is that of independent particles, without local fields or spin–orbit coupling. The free electrons' damping isn't calculated, but taken as 0.1 eV. The transitions between bands are smeared by 0.1 eV, and their lifetimes, which would smooth peaks and dips, are left out.", "A reflectance is a flat surface's at normal incidence, and the colour is that of its mirror reflection in daylight. They and ε are means over polarisations. The film is free-standing and has that mean ε, and the sunlight is AM1.5G. The sphere is far smaller than the wavelength, and a value for a range is a mean over photon energy.", "These are the figures of the magnetic order that is given, and can change much with that order. The plasma energy and colour can be far off if the moments are false.", "The lowest plasmon is taken as the first energy at which ε₁ rises through zero with an ε₂ under 2, or under 5 if that zero is sharp. The strongest peak of energy loss can lie far higher. Over 8 eV ε₁ often grazes zero, so the plasmon can be many eV wide, and another zero could have counted. Its energy hasn't been tested against measurement."], "caution": "The crystal's structure or ground state is in some doubt; see the notes after the results.", "structure": {"cell": {"a": 5.175}, "sites": [["Nb", "6f", 0.2478, 0, 0.5], ["Pt", "1a", 0, 0, 0], ["Al", "1b", 0.5, 0.5, 0.5]], "relaxed_in": "r²SCAN", "starting_structure": "a calculated one, made by putting other elements into a structure from the Materials Project or the Crystallography Open Database and relaxing it with the learned potential PET-OMat"}, "values": {"unscreened_plasma_energy_of_free_electrons_eV": 3.22, "lowest_plasmon_eV": 21.08, "interband_onset_eV": null, "reflectance_percent": {"450 nm": 63, "550 nm": 63, "633 nm": 65, "650 nm": 66}, "permittivity_at_633_nm": {"ε1": -7.6, "ε2": 32}, "interband_ε2": {"0.5 eV": 113, "0.75 eV": 49, "1 eV": 68, "1.25 eV": 61, "1.5 eV": 46, "2 eV": 31, "3 eV": 18, "5 eV": 11}, "plasmonic_quality_−ε1/ε2_at_633_nm": 0.24, "colour_CIELAB": {"L*": 84, "a*": 1, "b*": 1, "C*": 1}, "sunlight_absorbed_by_an_opaque_piece_percent": 33, "daylight_through_a_10_nm_film_percent": 14, "absorption_of_a_small_sphere_in_water_um2_per_um3": {"400 to 700 nm": 11, "700 to 1350 nm": 2.8}, "mean_interband_ε2_from_800_to_2500_nm": 62}, "ground_state": {"method": "r²SCAN", "program": "dft", "energy_above_hull_meV_per_atom": 16, "magnetic_order": "ferromagnetic", "kind_of_order_is_decided_in_this_method": false}, "notes_on_the_results": {"notes": ["The mean ε₁ first rises through zero at 0.78 eV, but with an ε₂ of 50 that is too damped to count as a plasmon. The lowest zero that is sharp, or has little loss, is the plasmon at 21.08 eV.", "Up to 8 eV, the mean ε₂ of the transitions between bands has a local peak of 12 at 6.0 eV. It is already over 1 at 0.3 eV, the lowest energy that is looked at, so no onset is given. A clear window, in which it stays under 1 just above the plasmon, is looked for only where the plasmon lies under 5 eV.", "The absorption of a small sphere of it in water has no strong, clear peak between 0.5 and 5 eV, but rises to 50 μm² per μm³ by 5 eV. The sphere's plasmon needs ε₁ near −3.5 and a small ε₂.", "The remaining notes are on the crystal's structure and ground state.", "The magnetic order is undecided, since the lowest states are too close to rank with confidence. DFT often gives a metal weak moments that the real one lacks, so this one's may not be real.", "The moments vanish in a run with spin–orbit coupling, so the magnetic order that is given may exist only without it."]}, "run_times": {"this_property": ["r²SCAN single point with independent-particle optics (8 atoms, 686 k-points, 77 empty bands, k·p interpolation between the k-points, spin-polarised): 20 min on 4 vCPUs (AMD EPYC)."]}}